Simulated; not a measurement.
{"formula": "CoBe2", "space_group": "Cmcm", "property": "relaxed structure and formation energy", "method": {"name": "r²SCAN", "program": "dft", "known_error": "On alloys and other crystals with few anions or none in our tests, it missed measured formation enthalpies by 0.05 eV per atom and volumes by 1.5% on average. Its competing phases and elements may have used any of our builds. Put on one zero, their energies agreed within 0.13 meV per atom in nine of ten, but about one magnetic run in fifty ended in another state."}, "notes": ["A learned potential took the relaxation's first steps, and DFT finished it. No distortion of lower symmetry was looked for, except any that an order of spins or orbitals brings, so the crystal may be unstable against one.", "The hull is built from a list of measured and predicted phases of these elements, in the same method. Most of those were relaxed by a learned potential and then loosely by DFT, which in a few left the potential's cell as it was.", "In our tests the cohesive energies of 22 transition metals missed by 0.4 eV per atom on average, and a compound carries its elements' errors in proportion.", "The states at the Fermi level are averaged over about 0.1 eV.", "A label such as Be1 counts that element's sites, in the structure's order.", "The formation energy is relative to ferromagnetic fcc Co (lower in r²SCAN than its usual form) and hcp Be.", "r²SCAN puts the magnetic metals Cr, Fe and Co too low in energy beside many of their compounds, so one that has been made can seem unstable, most of all where that element is among its competing phases. In our tests, the formation energies of CoSb, Co₂P, Zr₂Co, HfCo₂, FeGe, FeSi and Cr₃Si lay about 0.1 to 0.2 eV per atom above measured ones, but those of Pt's alloys with Cr or Fe (CrPt₃, FePt, FePt₃ and Fe₃Pt) lay about as far below."], "structure": {"cell": {"a": 2.598, "b": 10.877, "c": 3.507}, "sites": [["Co", "4c", 0, 0.0943, 0.25], ["Be", "4c", 0, 0.4283, 0.25], ["Be", "4c", 0, 0.7605, 0.25]], "relaxed_in": "r²SCAN", "before_relaxation": {"source": "a calculated one from the Alexandria database", "space_group": "Cmcm", "cell": {"a": 2.606, "b": 10.979, "c": 3.527}, "sites": [["Co", "4c", 0, 0.0962, 0.25], ["Be", "4c", 0, 0.4299, 0.25], ["Be", "4c", 0, 0.7624, 0.25]]}}, "values": {"formation_energy_eV_per_atom": -0.218, "energy_above_hull_meV_per_atom": 2, "cohesive_energy_eV_per_atom": 4.33, "band_gap_eV": 0.0, "states_at_fermi_level_per_eV_per_atom": 0.3, "unenhanced_sommerfeld_coefficient_mJ_per_K2_per_mol_of_atoms": 0.71, "density_g_per_cm3": 5.16, "volume_Å3_per_atom": 8.26, "magnetic_order": "none", "dimensions_of_bonding": 3, "is_polar": false, "nearest_neighbours_Å": {"Be–Be": 2.19, "Co–Be": 2.2}, "neighbours": {"Co": "10 Be at 2.20 to 2.36 Å and 4 Co (2 at 2.60 and 2 at 2.70 Å)", "Be1": "6 Co (4 at 2.20 and 2 at 2.22 Å) and 6 Be (2 at 2.24, 2 at 2.35 and 2 at 2.60 Å)", "Be2": "8 Be (4 at 2.19, 2 at 2.24 and 2 at 2.60 Å) and 4 Co (2 at 2.23 and 2 at 2.36 Å)"}, "lowest_mixture_of_other_formulas": [{"formula": "Co3Be5", "space_group": "Cmmm", "share_of_atoms": 0.667, "formation_energy_eV_per_atom": -0.218, "structure_is_from": "Alexandria"}, {"formula": "CoBe3", "space_group": "I4/mmm", "share_of_atoms": 0.333, "formation_energy_eV_per_atom": -0.224, "structure_is_from": "the Materials Project"}], "energy_above_that_mixture_meV_per_atom": 2}, "notes_on_the_results": {"notes": ["Another structure of this formula, one built by analogy with a form of FeBe₂, in space group P6_3/mmc, lies 22 meV per atom above the crystal.", "The relaxed crystal is itself among the listed phases, one from Alexandria.", "No lower state came from starting with parallel or opposed spins."]}, "run_times": {"relaxation_and_ground_state": ["The learned potential PET-OMat, first guess at the structure, which DFT may not use (6 atoms): 8 s on 4 vCPUs (AMD EPYC).", "r²SCAN single point, 2 runs (6 atoms): 3 s (216 k-points, spin-polarised) and 10 s (1,750 k-points) on 4 vCPUs.", "r²SCAN relaxation (6 atoms, 864 k-points, 7 steps): 11 s on 4 vCPUs (Intel Xeon 6975P-C).", "r²SCAN single point, 10 runs (light settings): from 3 s (6 atoms, 972 k-points) to 27 s (12 atoms, 486 k-points, spin-polarised) on 4 vCPUs, summing to 2.5 min.", "r²SCAN single point with band energies (6 atoms, 900 k-points, bands at 704 k-points): 4 s on 16 vCPUs (AMD EPYC).", "Together these used 13 vCPU-minutes."]}}